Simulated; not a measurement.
{"material": "amorphous SiO₂", "defect": "Pb in place of Si", "method": "These results are calculated by density functional theory, in the hybrid HSE06 unless a key names another functional. The film is modelled by 6 periodic cells, with no surface, which were chosen from 12 for a low energy, a wide gap and few dangling bonds. First the learned potential PET-MAD-S 1.6 quenched them from the melt at about 80 K/ps, with springs to keep hot anions from pairing. r²SCAN then aged each by keeping whichever of over 100 local disturbances lowered it, and r²SCAN+rVV10 relaxed it to zero stress. Plain r²SCAN then relaxed its atoms once more. Each site is a random Si atom of a cell. The film only relaxes about the defect, and isn't melted or annealed with it, so an impurity that was there during growth may be bonded otherwise. Our plane-wave PAW DFT code relaxed each charge at fixed volume and spin, first in r²SCAN (500 eV) from distorted starts and from the neighbouring charges' structures, and then in HSE06 (450 eV) from the best of those, at the k-point (¼, ¼, ¼), with Γ too for the band edges. Spin–orbit coupling and zero-point motion are left out. Charged cells have Kumagai and Oba's correction, and vertical levels that of Gake et al., both in our own code, with the film's dielectric constants from perturbation theory in r²SCAN, at Γ in one to three of its cells.", "known_error": "In our tests, mostly on vacancies, H and main-group guests in oxides and nitrides, a site's thermodynamic level in HSE06 moved by 0.05 eV in VASP at the same structures (root mean square), by 0.2 in a cell four times as large, and by 0.2 with 60% more starts, which moved a mean of six sites by 0.1. Most hardly moved, and a few by 1 eV or more. Those starts moved HSE06's vertical levels by 0.4 eV, and formation energies in both HSE06 and r²SCAN by 0.2, apart from two sites in Si₃N₄. Where we compared them, HSE06's gaps of such cells lay from about 1.5 eV under measured ones (SiO₂ and AlN) to about 1 over (Nb₂O₅), so whether a level near an edge is in a real film's gap isn't settled.", "check_against_measurements": "In HSE06, eleven vertical levels in amorphous oxides were 0.9 eV from measured absorption, photoemission and detrapping energies (root mean square), which misses our bar of 0.6, though an absorption also has the attraction that these leave out. The error in a change was 1.2 eV, against 2.1 for predicting none. HSE06's thermodynamic levels in two silicate glasses failed against redox potentials in melts: under 80% of pairs were in order, and changes were worse than predicting none. A melt compensates each charge and these cells don't, and the errors follow the defect's charge, by about 1 eV for each unit.", "warnings": ["Some of these results are doubtful; see the notes after them."], "definitions": "A level is the Fermi level at which two relaxed charges are equal in energy, whatever barrier lies between them. A vertical level keeps the atoms of its first charge, and has no attraction between electron and hole. Each method's edges are its own highest filled and lowest empty levels of the same cell with nothing added. They can be tail states, and they and the film's own traps can lie on the miscoordinated atoms that a fast quench leaves. U is the level at which a charge gains an electron less that at which it loses one. It is given only at sites where every carrier is on or beside the defect, and the spin on the Pb changes in both steps with no bond between anions made or broken, so its mean needn't be the difference of the mean levels. A carrier counts as spread if under about half of it lies in a sphere of 15 atoms' volume. So small a cell can't hold a shallow, hydrogen-like state. A state with no unpaired electron is spin-restricted. Each method has its own state of each charge, which is the lowest that it found, except that one with a spread carrier has to be 0.7 eV lower to count, and one with a carrier trapped elsewhere 0.5 eV. Charges that weren't tried can be lower, as the film itself can trap further carriers. A bond is any contact within 0.45 Å of the covalent radii's sum that no third atom bridges at over 80°. Formation energies have the Fermi level at the method's own valence edge, and exchange atoms with fcc Pb and Si. They leave out what the glass itself gained, where undoing the defect shows a gain. If the Pb held all the change, its formal valence would be the charge plus 4.", "charges_tried": ["+1", "0", "−1", "−2"], "sites": 6, "levels": [{"charges": "+1/0", "above_valence_edge_in_hse06_ev": {"mean": 0.32, "standard_deviation": 0.1, "sites": 6}, "below_conduction_edge_in_hse06_ev": {"mean": 7.17, "standard_deviation": 0.11, "sites": 6}, "above_valence_edge_by_site_in_hse06_ev": [0.35, 0.22, 0.24, 0.47, 0.38, 0.26], "above_valence_edge_in_r2scan_ev": {"mean": -0.32, "standard_deviation": 0.11, "sites": 6}, "notes_on_hse06": ["At 5 of the 6 sites the spin changes on the atoms beside the Pb, and hardly on the Pb itself."]}, {"charges": "0/−1", "above_valence_edge_in_hse06_ev": {"mean": 4.19, "standard_deviation": 0.25, "sites": 6}, "below_conduction_edge_in_hse06_ev": {"mean": 3.3, "standard_deviation": 0.26, "sites": 6}, "above_valence_edge_by_site_in_hse06_ev": [4.05, 4.31, 4.31, 3.77, 4.26, 4.47], "above_valence_edge_in_r2scan_ev": {"mean": 3.14, "standard_deviation": 0.25, "sites": 6}}, {"charges": "−1/−2", "above_valence_edge_in_hse06_ev": {"mean": 4.87, "standard_deviation": 0.27, "sites": 6}, "below_conduction_edge_in_hse06_ev": {"mean": 2.62, "standard_deviation": 0.3, "sites": 6}, "above_valence_edge_by_site_in_hse06_ev": [4.45, 4.99, 4.96, 4.96, 5.19, 4.65], "above_valence_edge_in_r2scan_ev": {"mean": 4.0, "standard_deviation": 0.23, "sites": 6}}], "vertical_levels": [{"from_charge": "+1", "to_charge": "0", "above_valence_edge_in_hse06_ev": {"mean": 2.18, "standard_deviation": 0.3, "sites": 6}, "below_conduction_edge_in_hse06_ev": {"mean": 5.31, "standard_deviation": 0.27, "sites": 6}, "above_valence_edge_by_site_in_hse06_ev": [2.69, 2.19, 1.86, 2.3, 2.11, 1.93]}, {"from_charge": "0", "to_charge": "−1", "above_valence_edge_in_hse06_ev": {"mean": 5.85, "standard_deviation": 0.25, "sites": 6}, "below_conduction_edge_in_hse06_ev": {"mean": 1.64, "standard_deviation": 0.26, "sites": 6}, "above_valence_edge_by_site_in_hse06_ev": [5.7, 5.86, 5.96, 5.43, 6.05, 6.08]}, {"from_charge": "−1", "to_charge": "0", "above_valence_edge_in_hse06_ev": {"mean": 2.58, "standard_deviation": 0.15, "sites": 6}, "below_conduction_edge_in_hse06_ev": {"mean": 4.92, "standard_deviation": 0.17, "sites": 6}, "above_valence_edge_by_site_in_hse06_ev": [2.48, 2.59, 2.65, 2.35, 2.59, 2.81]}, {"from_charge": "−1", "to_charge": "−2", "above_valence_edge_in_hse06_ev": {"mean": 6.47, "standard_deviation": 0.22, "sites": 6}, "below_conduction_edge_in_hse06_ev": {"mean": 1.02, "standard_deviation": 0.24, "sites": 6}, "above_valence_edge_by_site_in_hse06_ev": [6.22, 6.49, 6.62, 6.2, 6.54, 6.75]}, {"from_charge": "−2", "to_charge": "−1", "above_valence_edge_in_hse06_ev": {"mean": 3.53, "standard_deviation": 0.41, "sites": 6}, "below_conduction_edge_in_hse06_ev": {"mean": 3.97, "standard_deviation": 0.44, "sites": 6}, "above_valence_edge_by_site_in_hse06_ev": [2.92, 3.77, 3.33, 3.87, 3.96, 3.3]}], "u_by_charge_in_hse06_ev": {"−1": {"mean": 0.67, "standard_deviation": 0.36, "sites": 6}}, "states_in_hse06": [{"charge": "+1", "sites_by_where_its_carriers_lie": {"on or beside the defect": 6}, "sites_where_it_is_the_lowest_of_the_charges_tried_somewhere_in_the_gap": 6, "sites_by_unpaired_electrons": {"1": 6}, "sites_by_element_with_most_spin": {"O": 5, "Pb": 1}, "sites_with_a_new_bond_between_anions": {"O–O": 1}, "spin_on_the_added_Pb_where_the_state_has_unpaired_electrons": {"mean": 0.05, "standard_deviation": 0.12, "sites": 6}, "bonds_of_the_added_Pb": {"O": {"mean_number": 4.2, "mean_length_angstrom": 2.1}}, "formation_energy_in_r2scan_ev": {"mean": 8.24, "standard_deviation": 0.45, "sites": 6}}, {"charge": "0", "sites_where_it_is_the_lowest_of_the_charges_tried_somewhere_in_the_gap": 6, "sites_by_unpaired_electrons": {"0": 6}, "bonds_of_the_added_Pb": {"O": {"mean_number": 4.0, "mean_length_angstrom": 2.01}}, "formation_energy_in_r2scan_ev": {"mean": 7.91, "standard_deviation": 0.46, "sites": 6}}, {"charge": "−1", "sites_by_where_its_carriers_lie": {"on or beside the defect": 6}, "sites_where_it_is_the_lowest_of_the_charges_tried_somewhere_in_the_gap": 6, "sites_by_unpaired_electrons": {"1": 6}, "sites_by_element_with_most_spin": {"Pb": 6}, "spin_on_the_added_Pb_where_the_state_has_unpaired_electrons": {"mean": 0.36, "standard_deviation": 0.01, "sites": 6}, "bonds_of_the_added_Pb": {"O": {"mean_number": 4.0, "mean_length_angstrom": 2.14}}, "formation_energy_in_r2scan_ev": {"mean": 11.05, "standard_deviation": 0.64, "sites": 6}}, {"charge": "−2", "sites_by_where_its_carriers_lie": {"on or beside the defect": 6}, "sites_where_it_is_the_lowest_of_the_charges_tried_somewhere_in_the_gap": 6, "sites_by_unpaired_electrons": {"0": 6}, "bonds_of_the_added_Pb": {"O": {"mean_number": 3.7, "mean_length_angstrom": 2.26}}, "formation_energy_in_r2scan_ev": {"mean": 15.05, "standard_deviation": 0.68, "sites": 6}}], "film": {"cells": 6, "atoms_in_a_cell": {"O": 72, "Si": 36}, "atoms_of_all_its_cells_by_number_of_bonds_in_r2scan": {"O": {"2": 432}, "Si": {"4": 216}}, "density_in_r2scan_rvv10_g_per_cm3": 2.26, "static_dielectric_constant_in_r2scan": 3.8, "electronic_dielectric_constant_in_r2scan": 2.14, "gap_in_hse06_ev": 7.49, "gap_in_r2scan_ev": 6.37, "cells_found_to_trap_one_hole_stably_with_nothing_added_in_hse06": "2 of 6", "cells_found_to_trap_one_electron_stably_with_nothing_added_in_hse06": "1 of 6"}, "notes_on_the_results": {"warnings": ["HSE06 often shares a hole between two O in silica, as at five of our six sites of Al there, where spin resonance finds it on one."]}, "run_times": ["a batch of r²SCAN relaxations in our DFT code, 98 runs (108 atoms): 15 to 852 s each on 16 vCPUs (AMD EPYC, Intel Xeon).", "a batch of r²SCAN single points in our DFT code, 6 runs (108 atoms): 9 to 12 s each on 16 vCPUs (AMD EPYC).", "a batch of HSE06 relaxations in our DFT code, 39 runs (108 atoms): 63 to 1,661 s each on 16 vCPUs (AMD EPYC).", "a batch of HSE06 single points in our DFT code, 12 runs (108 atoms): 28 to 927 s each on 16 vCPUs (AMD EPYC, Intel Xeon)."]}